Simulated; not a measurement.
{"material": "amorphous Ti₇₁Nb₉Te₂₀ oxide", "nominal_atomic_percent": {"Nb": 2.96, "O": 67.16, "Te": 6.57, "Ti": 23.32}, "how_its_cells_were_made": "The learned potential PET-MAD-S 1.6 cooled 6 melts of about 100 atoms (starting temperature 2900 to 3300 K) at 63 to 72 K/ps, with its pressure corrected to DFT's, to 45% of their starting temperature, and then to 300 K in a few ps. VASP, in r²SCAN+rVV10 without spin, then relaxed each glass's atoms and volume at 0 K. Springs kept the hot anions from pairing. So fast a quench leaves more disorder than a real glass has, and the composition may really crystallise or unmix.", "cell": "Number 2 of 6. One cell's values scatter about the glass's.", "atoms_in_the_cell": {"Nb": 4, "O": 68, "Te": 6, "Ti": 23}, "structure": {"method": "A learned potential's quench, last relaxed in r²SCAN+rVV10 by our DFT code.", "cubic_cell_side_angstrom": 10.947, "positions_angstrom": {"Nb": [[9.32, 5.73, 3.99], [9.72, 3.02, 9.09], [8.01, 5.57, 7.23], [0.58, 7.73, 9.1]], "O": [[0.95, 8.46, 1.75], [6.8, 4.01, 7.4], [4.1, 5.83, 10.87], [9.07, 6.52, 5.93], [0.07, 5.14, 4.54], [7.91, 2.56, 10.13], [5.42, 3.71, 10.08], [9.81, 3.75, 0.25], [4.83, 10.54, 9.97], [9.55, 10.38, 8.07], [7.05, 6.93, 7.96], [6.56, 8.9, 1.15], [3.11, 8.59, 10.29], [4.07, 4.4, 1.88], [8.85, 8.5, 1.21], [7.67, 6.74, 3.52], [1.04, 7.23, 6.09], [10.2, 7.72, 4.18], [2.2, 6.72, 8.63], [3.52, 1.43, 2.9], [0.01, 6.38, 10.35], [3.37, 3.06, 8.24], [10.16, 7.79, 7.9], [1.83, 4.17, 6.25], [9.24, 2.09, 7.59], [6.36, 10.63, 6.82], [0.94, 2.45, 3.24], [5.73, 1.79, 8.34], [8.05, 0.66, 0.98], [1.3, 10.87, 4.01], [5.8, 8.09, 5.29], [8.47, 4.27, 5.36], [8.9, 4.16, 2.91], [9.11, 4.82, 8.56], [7.08, 10.4, 3.57], [1.49, 4.87, 1.33], [6.77, 3.27, 1.43], [10.06, 6.31, 2.13], [3.54, 0.22, 7.39], [2.51, 1.71, 5.53], [8.42, 9.21, 5.74], [10.19, 1.28, 10.02], [5.84, 4.55, 3.86], [0.06, 9.91, 5.98], [3.6, 6.54, 6.04], [2.17, 0.09, 10.07], [0.87, 1.04, 7.17], [0.57, 3.29, 8.63], [1.77, 9.17, 8.02], [5.01, 0.13, 4.79], [0.69, 0.29, 1.37], [7.28, 2.17, 4.66], [4.86, 6.84, 2.63], [6.31, 5.73, 5.85], [3.26, 9.71, 1.53], [9.39, 1.85, 2.61], [7.44, 10.91, 9.4], [2.58, 5.72, 3.73], [6.89, 5.93, 0.67], [2.86, 9.31, 5.53], [5.47, 7.91, 10.24], [9.7, 10.1, 2.84], [4.3, 8.26, 7.85], [5.03, 2.74, 6.04], [0.33, 9.15, 10.26], [9.98, 1.36, 5.03], [4.76, 5.64, 8.26], [5.41, 0.02, 1.59]], "Te": [[2.62, 2.77, 3.93], [5.44, 1.04, 3.14], [3.09, 6.08, 1.91], [9.32, 10.58, 9.91], [6.33, 1.33, 10.11], [7.27, 7.6, 10.84]], "Ti": [[8.47, 2.72, 1.17], [10.13, 0.59, 6.74], [5.04, 0.91, 6.66], [8.93, 2.69, 4.29], [2.62, 8.03, 6.74], [1.86, 2.76, 7.37], [6.43, 3.76, 5.38], [5.09, 3.74, 8.3], [5.24, 6.95, 6.88], [1.8, 10.77, 5.71], [4.73, 9.45, 0.48], [1.67, 5.7, 5.28], [5.55, 4.58, 0.76], [3.16, 10.14, 8.98], [0.03, 0.72, 2.96], [1.69, 9.88, 0.64], [5.99, 6.44, 3.98], [3.89, 6.94, 9.49], [6.69, 9.69, 5.31], [9.97, 8.31, 5.98], [10.81, 5.25, 0.81], [7.99, 10.1, 2.0], [10.3, 8.28, 2.4]]}}, "density": {"method": "The volume that VASP's r²SCAN+rVV10 gave after the learned potential's quench.", "known_error": "It was 4% from the measured density (root mean square) in 45 oxide glasses and dense films.", "g_per_cm3": 4.21}, "thermal_conductivity": {"method": "Calculated by the harmonic theory of Allen and Feldman, in r²SCAN+rVV10 without spin, by our plane-wave PAW DFT code. That relaxed the cell's atoms again at its volume, to 0.003 eV/Å, and found its force constants by perturbation theory, at 500 eV and Γ. They were interpolated to 4×4×4 wavevectors, with the long-ranged forces of the Born charges. A mode's diffusivity sums its couplings to the others by the heat flux, and we gave that sum's delta function a Gaussian's standard deviation of 1.1 meV, which is four spacings of the lower half of the modes. The modes have Bose–Einstein statistics, and the structure is frozen at every temperature. Anharmonicity, the long free paths of sound waves, any electrons' heat and a film's interfaces are left out.", "known_error": "It usually reads low, and it failed its check on films. For about 55 bulk oxide glasses at room temperature, it gave a median 0.8 of the measured value, and 0.65 to 1.1 for eight in ten. About a quarter of those were measured as diffusivities, which we multiplied by our own heat capacities. For 19 oxide and nitride films the median was 0.8 too, but that range was 0.5 to 1.6, and it predicted the changes between one laboratory's films no better than assuming none. In–Zn and In–Ga–Zn oxides read 0.45 to 0.75, and no oxide of Hf or Zr could be checked. Other temperatures are nearly unchecked, and the cold values can be much lower still, as Si₃N₄'s was at 100 K.", "at_300_k_w_per_m_k": 0.898, "along_x_y_and_z_at_300_k_w_per_m_k": [0.946, 0.838, 0.91], "by_temperature_w_per_m_k": {"100 K": 0.424, "150 K": 0.602, "200 K": 0.732, "250 K": 0.828, "300 K": 0.898, "400 K": 0.989, "500 K": 1.04, "600 K": 1.07}}, "dielectric_response": {"method": "Perturbation theory in r²SCAN+rVV10 by our DFT code, on a shifted 2×2×2 mesh, with the ions' part from the harmonic modes at Γ. One soft mode can dominate that part in a cell.", "known_error": "These weren't themselves checked against measurements. In 356 oxide cells both constants were a median 2% above those of a method in VASP, whose static constant erred by about 25% against measured oxides. That one was 1.6 to 1.8 times too high for five of nine films with much La or Zr, and only 0.4 to 0.6 of the four highest measured constants, those of Nb₂O₅, SrTa₂O₆, LaLuO₃ and a bismuth borate.", "electronic_dielectric_constant": 5.05, "static_dielectric_constant": 26.8, "mean_born_charges_e": {"Nb": 6.3, "O": -2.55, "Te": 4.72, "Ti": 5.21}}, "run_times": ["r²SCAN+rVV10 relaxation, perturbation theory with a field and Allen–Feldman sums in our DFT code (101 atoms): 570 s on 16 vCPUs (AMD EPYC)."]}